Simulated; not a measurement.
{"formula": "Fr2CoF5", "space_group": "Pmmm", "property": "relaxed structure and formation energy", "method": {"name": "r²SCAN+U (U = 2.3 eV on Co)", "program": "dft", "known_error": "On oxides and halides with a U in our tests, it missed measured formation enthalpies by 0.03 eV per atom and volumes by 1% on average."}, "notes": ["DFT took every step of the relaxation. No distortion of lower symmetry was looked for, except any that an order of spins or orbitals brings, so the crystal may be unstable against one.", "The values with spin–orbit coupling rest on a further run, with no atom moved and the spins started along c. All the others leave it out.", "The hull is built from a list of measured and predicted phases of these elements, in the same method. Most of those were relaxed by a learned potential and then loosely by DFT, which in a few left the potential's cell as it was.", "The energies of the metals with a U, and of O₂, F₂ and Cl₂, each have a shift that is fitted to measured formation enthalpies.", "In our tests on fluorides of Cr and Co, the method favoured the metal's higher valence by about 0.2 eV per metal atom, which bears on the energy above the hull.", "A label such as Fr1 counts that element's sites, in the structure's order.", "The formation energy is relative to bcc Fr (a calculated form, as the solid has never been made), Co's fitted energy and F₂'s fitted energy.", "Our list of phases has no other structure of this formula, so none was compared.", "Nearly all the compounds of Fr from which the hull is built are copies of like elements' compounds, so a missing competing phase is likelier than usual.", "Francium has no stable isotope, so this crystal is radioactive.", "Its gap is called direct or indirect in the zone of the magnetic cell, which is twice as large as the crystal's primitive cell and folds its bands.", "In our tests on five chlorides and bromides, the gap in r²SCAN with a U was up to 1.5 eV too narrow. We have tested no fluoride, whose gap may be several eV too narrow.", "r²SCAN+U can choose the wrong magnetic order, or give one to a crystal that really has none.", "With a U, an order of the d orbitals can distort a crystal far more than it really does."], "caution": "Some of these results are doubtful; see the notes after them.", "values": {"formation_energy_eV_per_atom": -2.627, "energy_above_hull_meV_per_atom": 0, "band_gap_eV": 2.4, "gap_is_direct": false, "least_direct_gap_eV": 2.44, "density_g_per_cm3": 5.46, "volume_Å3_per_atom": 22.79, "magnetic_order": "antiferromagnetic", "kind_of_order_is_decided_in_this_method": true, "net_moment_μB_per_formula_unit": 0.0, "formation_energy_with_spin_orbit_eV_per_atom": -2.627, "band_gap_with_spin_orbit_eV": 2.38, "dimensions_of_bonding": 3, "is_polar": false, "nearest_neighbours_Å": {"Co–F": 1.89, "Fr–F": 3.15}, "neighbours": {"Fr1": "10 F (8 at 3.15 and 2 at 3.37 Å)", "Fr2": "10 F (8 at 3.16 and 2 at 3.33 Å)", "Co": "6 F (4 at 1.89 and 2 at 2.03 Å) [CoF₆ octahedron]", "F1": "2 Co at 2.03 Å (180° apart) and 4 Fr (2 at 3.33 and 2 at 3.37 Å)", "F2": "1 Co at 1.89 Å and 4 Fr (2 at 3.15 and 2 at 3.16 Å)"}, "shortest_distances_of_other_pairs_Å": {"Fr–Co": 3.9}, "lowest_mixture_of_other_formulas": [{"formula": "Fr3Co2F9", "space_group": "Cmcm", "share_of_atoms": 0.583, "formation_energy_eV_per_atom": -2.569, "structure_is_by_analogy": true}, {"formula": "Fr3CoF6", "space_group": "Fm-3m", "share_of_atoms": 0.417, "formation_energy_eV_per_atom": -2.668, "structure_is_by_analogy": true}], "energy_above_that_mixture_meV_per_atom": -17}, "structure": {"cell": {"a": 4.061, "b": 6.653, "c": 6.749}, "sites": [["Fr", "1a", 0, 0, 0], ["Fr", "1g", 0, 0.5, 0.5], ["Co", "1d", 0.5, 0, 0.5], ["F", "1c", 0, 0, 0.5], ["F", "4v", 0.5, 0.198, 0.2989]], "relaxed_in": "r²SCAN+U (U = 2.3 eV on Co)", "before_relaxation": {"source": "a guess, made by putting other elements into another crystal's structure, with its cell estimated from like compounds, by learned potentials and a fit to DFT's volumes", "space_group": "P4/mmm", "cell": {"a": 6.572, "c": 4.002}, "sites": [["Fr", "2e", 0, 0.5, 0.5], ["Co", "1a", 0, 0, 0], ["F", "1b", 0, 0, 0.5], ["F", "4j", 0.202, 0.202, 0]]}}, "notes_on_the_results": {"notes": ["The crystal's structure is within 0.1 Å of space group P4/mmm.", "The crystal's relaxation began in space group P4/mmm with 8 atoms in the primitive cell, and didn't keep that symmetry.", "Through its 6 F, Co shares corners with 2 Co (Co–F–Co 180°). That count leaves out Fr.", "Occupations of the d shells' natural orbitals, out of 1 for each spin, with U = 2.3 eV on Co: Co, majority 1.00 × 3, 0.99 × 2 and minority 1.00, 0.30, 0.22, 0.11 × 2.", "The electrons with a U may settle in several states, and this is the lowest that a search found in this cell. The orbitals with a U have less symmetry than the starting structure, and the atoms were free to follow."]}, "run_times": {"relaxation_and_ground_state": ["r²SCAN+U single point, 26 runs: from 8 s (8 atoms, 45 k-points, light settings) to 34 s (8 atoms, 54 k-points, spin-polarised) on 4 vCPUs, summing to 7.8 min.", "r²SCAN+U search for the lowest filling of the orbitals, 4 runs (spin-polarised, light settings): from 10 s (16 atoms, 2×2×2 k-mesh) to 96 s (8 atoms, 16 k-points) on 4 vCPUs, summing to 3.6 min.", "r²SCAN+U relaxation, 4 runs (8 atoms): from 37 s (54 k-points, spin-polarised, 3 steps) to 2.5 min (48 k-points, spin-polarised, 9 steps) on 4 vCPUs, summing to 5.3 min.", "r²SCAN+U relaxation, 4 runs (spin-polarised): from 29 s (8 atoms, 192 k-points, 2 steps) to 6.4 min (8 atoms, 224 k-points, 9 steps) on 16 vCPUs (AMD EPYC), summing to 9.5 min.", "r²SCAN+U relaxation, with its SCF unconverged (8 atoms, 224 k-points, spin-polarised): 48 s on 16 vCPUs (AMD EPYC).", "r²SCAN+U single point with band energies, 2 runs (16 atoms, 96 k-points, spin-polarised): 23 s (bands at 65 k-points) and 45 s (bands at 63 k-points) on 16 vCPUs (AMD EPYC).", "r²SCAN+U single point with band energies (16 atoms, 3×3×3 k-mesh, bands at 11 k-points, spin-polarised): 40 s on 4 vCPUs (AMD EPYC).", "r²SCAN+U+SOC single point with band energies (16 atoms, 3×3×3 k-mesh, bands at 11 k-points): 90 s on 16 vCPUs (AMD EPYC).", "Together these used 4.6 vCPU-hours."]}}